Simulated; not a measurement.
{"material": "amorphous Ga₀.₉Be₀.₁O₁.₄₅ on GaN", "family": "amorphous insulators on GaN and silicon carbide", "design": {"channel": "GaN", "host": "Ga", "guest": "Be", "share": 0.1, "nitrogen": 0}, "what": "one periodic stack of amorphous Ga₀.₉Be₀.₁O₁.₄₅ and GaN(0001), with two interfaces", "formula": "Be5Ga168H18N120O86", "method": "Quenched from the melt with the learned potential PET-MAD, and partly relaxed in r²SCAN with the channel's inner planes held. The barriers use this stack's line-up, HSE06 edges for the channel, and dielectric-dependent PBE0 edges for the vibrating glass. The channel is two mirrored halves, whose backs are capped with hydrogen and face each other across a gap.", "check_against_measurements": {"summary": "Barriers for holes were compared with 18 photoemission values from three groups, mostly of simple oxides on GaN. A change of insulator within one group's values was 0.63 eV off, against 1.03 eV for predicting no change, but among the metal oxides alone it was hardly better than predicting no change. Barriers for electrons failed the same check (1.6 eV off, no better than no change), and oxynitrides, the interface's own dipole and the other properties are unchecked.", "properties": {"barrier for holes": {"bar": "missed, with an error in a change of 0.63 eV, where 0.5 was allowed and predicting no change gives 1.03", "least_change_taken_as_resolved": "0.65 eV"}}, "failed": {"barrier for electrons": "an error in a change of 1.63 eV, against a bar of 0.50 and 1.60 for predicting no change"}}, "known_limit": "Against 12 measured cases on GaN and SiC, ten of this method's conduction edges were within about 0.8 eV, as often high as low. MgO's was about 3 eV too low, and that of an oxide of Al and Ti 1.5 eV too high. So a change in the barrier for electrons between insulators was no better than predicting none.", "caveats": ["By our own rule, a cell is partly crystallised if its cations' strongest Bragg peak is over half a perfect crystal's. Glassy ones have 0.15 to 0.4 of it, and some lie between.", "The hybrid's gaps of these glasses can miss those of real films by about 2 eV either way. Silica's is 9.9 eV against a measured 8.9 (Afanas'ev and Stesmans, 2000), and MgO's barriers on GaN are 2.3 eV for holes and 0.1 for electrons, against a measured 1.2 and 2.8 (Supardan and colleagues, 2019)."], "against_photoemission": "This very pair wasn't compared. In the check's Ga₂O₃ on GaN, the insulator's conduction edge over the channel's valence edge is 0.38 eV below one group's measured value, and the barrier for holes is within 0.1 eV of one group's measured value. This design may miss by another amount.", "quench_ps": 13.8, "partly_crystallised": false, "strongest_bragg_peak_of_the_cations": 0.231, "barriers_ev": {"electrons": 0.143, "holes": 1.476}, "r2scan_gap_at_one_k_point_ev": 1.455, "largest_force_left_ev_angstrom": 0.593, "structure_from_learned_potential": {"lattice_angstrom": [[9.567, 5.524, 0.0], [-9.567, 5.524, 0.0], [0.0, 0.0, 47.184]], "sites_fractional": [["Ga", 0.999, 0.4972, 0.5964], ["Ga", 0.1663, 0.8366, 0.5944], ["Ga", 0.9969, 0.9966, 0.596], ["Ga", 0.1633, 0.3296, 0.5938], ["Ga", 0.3283, 0.6637, 0.5924], ["Ga", 0.3277, 0.1665, 0.5954], ["Ga", 0.4925, 0.4976, 0.5941], ["Ga", 0.6594, 0.8267, 0.5959], ["Ga", 0.4961, 0.996, 0.5933], ["Ga", 0.6591, 0.324, 0.5951], ["Ga", 0.8294, 0.6624, 0.5939], ["Ga", 0.8287, 0.1614, 0.5952], ["N", 0.1605, 0.666, 0.5813], ["N", 0.3323, 0.003, 0.5804], ["N", 0.1596, 0.1615, 0.5807], ["N", 0.3264, 0.4965, 0.5798], ["N", 0.4984, 0.8303, 0.5802], ["N", 0.4963, 0.3314, 0.5816], ["N", 0.662, 0.6624, 0.5809], ["N", 0.828, 0.9929, 0.5822], ["N", 0.6637, 0.163, 0.5809], ["N", 0.829, 0.4935, 0.5826], ["N", 0.9963, 0.8297, 0.5812], ["N", 0.9963, 0.3306, 0.5812], ["Ga", 0.1652, 0.6665, 0.5398], ["Ga", 0.3334, 0.001, 0.5395], ["Ga", 0.1656, 0.1657, 0.5397], ["Ga", 0.3324, 0.4992, 0.5391], ["Ga", 0.5008, 0.8332, 0.5394], ["Ga", 0.4994, 0.3328, 0.54], ["Ga", 0.6659, 0.6665, 0.5398], ["Ga", 0.8328, 0.9988, 0.5404], ["Ga", 0.6667, 0.1664, 0.5397], ["Ga", 0.8331, 0.4989, 0.5404], ["Ga", 0.9998, 0.8334, 0.5399], ["Ga", 0.9996, 0.3332, 0.54], ["N", 0.0, 0.5, 0.526], ["N", 0.1667, 0.8333, 0.526], ["N", 0.0, 0.0, 0.526], ["N", 0.1667, 0.3333, 0.526], ["N", 0.3333, 0.6667, 0.526], ["N", 0.3333, 0.1667, 0.526], ["N", 0.5, 0.5, 0.526], ["N", 0.6667, 0.8333, 0.526], ["N", 0.5, 0.0, 0.526], ["N", 0.6667, 0.3333, 0.526], ["N", 0.8333, 0.6667, 0.526], ["N", 0.8333, 0.1667, 0.526], ["Ga", 0.0, 0.5, 0.4846], ["Ga", 0.1667, 0.8333, 0.4846], ["Ga", 0.0, 0.0, 0.4846], ["Ga", 0.1667, 0.3333, 0.4846], ["Ga", 0.3333, 0.6667, 0.4846], ["Ga", 0.3333, 0.1667, 0.4846], ["Ga", 0.5, 0.5, 0.4846], ["Ga", 0.6667, 0.8333, 0.4846], ["Ga", 0.5, 0.0, 0.4846], ["Ga", 0.6667, 0.3333, 0.4846], ["Ga", 0.8333, 0.6667, 0.4846], ["Ga", 0.8333, 0.1667, 0.4846], ["N", 0.1667, 0.6667, 0.471], ["N", 0.3333, 1.0, 0.471], ["N", 0.1667, 0.1667, 0.471], ["N", 0.3333, 0.5, 0.471], ["N", 0.5, 0.8333, 0.471], ["N", 0.5, 0.3333, 0.471], ["N", 0.6667, 0.6667, 0.471], ["N", 0.8333, 1.0, 0.471], ["N", 0.6667, 0.1667, 0.471], ["N", 0.8333, 0.5, 0.471], ["N", 0.0, 0.8333, 0.471], ["N", 1.0, 0.3333, 0.471], ["Ga", 0.1667, 0.6667, 0.4295], ["Ga", 0.3333, 1.0, 0.4295], ["Ga", 0.1667, 0.1667, 0.4295], ["Ga", 0.3333, 0.5, 0.4295], ["Ga", 0.5, 0.8333, 0.4295], ["Ga", 0.5, 0.3333, 0.4295], ["Ga", 0.6667, 0.6667, 0.4295], ["Ga", 0.8333, 1.0, 0.4295], ["Ga", 0.6667, 0.1667, 0.4295], ["Ga", 0.8333, 0.5, 0.4295], ["Ga", 0.0, 0.8333, 0.4295], ["Ga", 1.0, 0.3333, 0.4295], ["N", 0.0, 0.5, 0.4159], ["N", 0.1667, 0.8333, 0.4159], ["N", 0.0, 0.0, 0.4159], ["N", 0.1667, 0.3333, 0.4159], ["N", 0.3333, 0.6667, 0.4159], ["N", 0.3333, 0.1667, 0.4159], ["N", 0.5, 0.5, 0.4159], ["N", 0.6667, 0.8333, 0.4159], ["N", 0.5, 0.0, 0.4159], ["N", 0.6667, 0.3333, 0.4159], ["N", 0.8333, 0.6667, 0.4159], ["N", 0.8333, 0.1667, 0.4159], ["Ga", 0.0, 0.5, 0.3745], ["Ga", 0.1667, 0.8333, 0.3745], ["Ga", 0.0, 0.0, 0.3745], ["Ga", 0.1667, 0.3333, 0.3745], ["Ga", 0.3333, 0.6667, 0.3745], ["Ga", 0.3333, 0.1667, 0.3745], ["Ga", 0.5, 0.5, 0.3745], ["Ga", 0.6667, 0.8333, 0.3745], ["Ga", 0.5, 0.0, 0.3745], ["Ga", 0.6667, 0.3333, 0.3745], ["Ga", 0.8333, 0.6667, 0.3745], ["Ga", 0.8333, 0.1667, 0.3745], ["N", 0.1667, 0.6667, 0.3609], ["N", 0.3333, 1.0, 0.3609], ["N", 0.1667, 0.1667, 0.3609], ["N", 0.3333, 0.5, 0.3609], ["N", 0.5, 0.8333, 0.3609], ["N", 0.5, 0.3333, 0.3609], ["N", 0.6667, 0.6667, 0.3609], ["N", 0.8333, 1.0, 0.3609], ["N", 0.6667, 0.1667, 0.3609], ["N", 0.8333, 0.5, 0.3609], ["N", 0.0, 0.8333, 0.3609], ["N", 1.0, 0.3333, 0.3609], ["H", 0.3333, 1.0, 0.3393], ["H", 0.1667, 0.1667, 0.3393], ["H", 0.3333, 0.5, 0.3393], ["H", 0.5, 0.8333, 0.3393], ["H", 0.6667, 0.6667, 0.3393], ["H", 0.6667, 0.1667, 0.3393], ["H", 0.8333, 0.5, 0.3393], ["H", 0.0, 0.8333, 0.3393], ["H", 1.0, 0.3333, 0.3393], ["Ga", 0.0064, 0.5046, 0.9968], ["Ga", 0.1699, 0.8363, 0.0008], ["Ga", 0.9998, 0.997, 0.0007], ["Ga", 0.1719, 0.3311, 0.9986], ["Ga", 0.335, 0.6725, 0.9972], ["Ga", 0.3378, 0.1684, 0.0008], ["Ga", 0.5044, 0.5094, 0.0005], ["Ga", 0.6714, 0.834, 0.0025], ["Ga", 0.5038, 0.0028, 0.0032], ["Ga", 0.6705, 0.3357, 0.0016], ["Ga", 0.8292, 0.659, 0.9983], ["Ga", 0.8379, 0.1629, 0.0016], ["N", 0.1701, 0.669, 0.0131], ["N", 0.336, 0.002, 0.0148], ["N", 0.1681, 0.1651, 0.0138], ["N", 0.3322, 0.5035, 0.0121], ["N", 0.5016, 0.8326, 0.0136], ["N", 0.5035, 0.3392, 0.0132], ["N", 0.6709, 0.667, 0.015], ["N", 0.8368, 0.9992, 0.0155], ["N", 0.6722, 0.17, 0.0147], ["N", 0.8393, 0.5006, 0.0131], ["N", 0.9969, 0.8276, 0.0125], ["N", 0.0056, 0.3354, 0.0115], ["Ga", 0.1672, 0.6665, 0.0543], ["Ga", 0.3331, 0.0002, 0.0557], ["Ga", 0.1666, 0.1667, 0.0549], ["Ga", 0.3328, 0.5008, 0.0541], ["Ga", 0.4994, 0.832, 0.0551], ["Ga", 0.5005, 0.3343, 0.0549], ["Ga", 0.6677, 0.6662, 0.0555], ["Ga", 0.834, 0.9999, 0.056], ["Ga", 0.6678, 0.1675, 0.0556], ["Ga", 0.8352, 0.501, 0.0545], ["Ga", 0.9989, 0.8319, 0.0544], ["Ga", 0.0016, 0.3348, 0.0539], ["N", 0.0, 0.5, 0.0686], ["N", 0.1667, 0.8333, 0.0686], ["N", 0.0, 0.0, 0.0686], ["N", 0.1667, 0.3333, 0.0686], ["N", 0.3333, 0.6667, 0.0686], ["N", 0.3333, 0.1667, 0.0686], ["N", 0.5, 0.5, 0.0686], ["N", 0.6667, 0.8333, 0.0686], ["N", 0.5, 0.0, 0.0686], ["N", 0.6667, 0.3333, 0.0686], ["N", 0.8333, 0.6667, 0.0686], ["N", 0.8333, 0.1667, 0.0686], ["Ga", 0.0, 0.5, 0.1101], ["Ga", 0.1667, 0.8333, 0.1101], ["Ga", 0.0, 0.0, 0.1101], ["Ga", 0.1667, 0.3333, 0.1101], ["Ga", 0.3333, 0.6667, 0.1101], ["Ga", 0.3333, 0.1667, 0.1101], ["Ga", 0.5, 0.5, 0.1101], ["Ga", 0.6667, 0.8333, 0.1101], ["Ga", 0.5, 0.0, 0.1101], ["Ga", 0.6667, 0.3333, 0.1101], ["Ga", 0.8333, 0.6667, 0.1101], ["Ga", 0.8333, 0.1667, 0.1101], ["N", 0.1667, 0.6667, 0.1237], ["N", 0.3333, 1.0, 0.1237], ["N", 0.1667, 0.1667, 0.1237], ["N", 0.3333, 0.5, 0.1237], ["N", 0.5, 0.8333, 0.1237], ["N", 0.5, 0.3333, 0.1237], ["N", 0.6667, 0.6667, 0.1237], ["N", 0.8333, 1.0, 0.1237], ["N", 0.6667, 0.1667, 0.1237], ["N", 0.8333, 0.5, 0.1237], ["N", 0.0, 0.8333, 0.1237], ["N", 1.0, 0.3333, 0.1237], ["Ga", 0.1667, 0.6667, 0.1651], ["Ga", 0.3333, 1.0, 0.1651], ["Ga", 0.1667, 0.1667, 0.1651], ["Ga", 0.3333, 0.5, 0.1651], ["Ga", 0.5, 0.8333, 0.1651], ["Ga", 0.5, 0.3333, 0.1651], ["Ga", 0.6667, 0.6667, 0.1651], ["Ga", 0.8333, 1.0, 0.1651], ["Ga", 0.6667, 0.1667, 0.1651], ["Ga", 0.8333, 0.5, 0.1651], ["Ga", 0.0, 0.8333, 0.1651], ["Ga", 1.0, 0.3333, 0.1651], ["N", 0.0, 0.5, 0.1787], ["N", 0.1667, 0.8333, 0.1787], ["N", 0.0, 0.0, 0.1787], ["N", 0.1667, 0.3333, 0.1787], ["N", 0.3333, 0.6667, 0.1787], ["N", 0.3333, 0.1667, 0.1787], ["N", 0.5, 0.5, 0.1787], ["N", 0.6667, 0.8333, 0.1787], ["N", 0.5, 0.0, 0.1787], ["N", 0.6667, 0.3333, 0.1787], ["N", 0.8333, 0.6667, 0.1787], ["N", 0.8333, 0.1667, 0.1787], ["Ga", 0.0, 0.5, 0.2202], ["Ga", 0.1667, 0.8333, 0.2202], ["Ga", 0.0, 0.0, 0.2202], ["Ga", 0.1667, 0.3333, 0.2202], ["Ga", 0.3333, 0.6667, 0.2202], ["Ga", 0.3333, 0.1667, 0.2202], ["Ga", 0.5, 0.5, 0.2202], ["Ga", 0.6667, 0.8333, 0.2202], ["Ga", 0.5, 0.0, 0.2202], ["Ga", 0.6667, 0.3333, 0.2202], ["Ga", 0.8333, 0.6667, 0.2202], ["Ga", 0.8333, 0.1667, 0.2202], ["N", 0.1667, 0.6667, 0.2337], ["N", 0.3333, 1.0, 0.2337], ["N", 0.1667, 0.1667, 0.2337], ["N", 0.3333, 0.5, 0.2337], ["N", 0.5, 0.8333, 0.2337], ["N", 0.5, 0.3333, 0.2337], ["N", 0.6667, 0.6667, 0.2337], ["N", 0.8333, 1.0, 0.2337], ["N", 0.6667, 0.1667, 0.2337], ["N", 0.8333, 0.5, 0.2337], ["N", 0.0, 0.8333, 0.2337], ["N", 1.0, 0.3333, 0.2337], ["H", 0.3333, 1.0, 0.2554], ["H", 0.1667, 0.1667, 0.2554], ["H", 0.3333, 0.5, 0.2554], ["H", 0.5, 0.8333, 0.2554], ["H", 0.6667, 0.6667, 0.2554], ["H", 0.6667, 0.1667, 0.2554], ["H", 0.8333, 0.5, 0.2554], ["H", 0.0, 0.8333, 0.2554], ["H", 1.0, 0.3333, 0.2554], ["Ga", 0.7136, 0.4824, 0.6526], ["O", 0.1547, 0.3208, 0.6335], ["O", 0.4828, 0.924, 0.8686], ["O", 0.4945, 0.9846, 0.632], ["O", 0.1015, 0.1325, 0.8604], ["O", 0.8167, 0.1256, 0.9632], ["O", 0.3097, 0.4326, 0.9071], ["O", 0.5208, 0.0208, 0.9641], ["Ga", 0.1983, 0.3591, 0.7699], ["O", 0.8201, 0.504, 0.905], ["Ga", 0.1411, 0.688, 0.9392], ["Ga", 0.6449, 0.1406, 0.7236], ["O", 0.5604, 0.6606, 0.7222], ["Ga", 0.8436, 0.3581, 0.8899], ["O", 0.2819, 0.5089, 0.7953], ["Ga", 0.1095, 0.1449, 0.9393], ["Ga", 0.3829, 0.4023, 0.9408], ["O", 0.6154, 0.1662, 0.7606], ["O", 0.3869, 0.0639, 0.6732], ["O", 0.4146, 0.2052, 0.8051], ["O", 0.8419, 0.4859, 0.6781], ["O", 0.2195, 0.1029, 0.9147], ["Ga", 0.4899, 0.1047, 0.7865], ["Ga", 0.4017, 0.1855, 0.7017], ["O", 0.7003, 0.3902, 0.8248], ["Ga", 0.9709, 0.1514, 0.8794], ["O", 0.7127, 0.2059, 0.912], ["Ga", 0.2269, 0.0994, 0.7931], ["O", 0.023, 0.5313, 0.9585], ["O", 0.6176, 0.6163, 0.8726], ["Ga", 0.6929, 0.4534, 0.9359], ["O", 0.7467, 0.2297, 0.8612], ["Ga", 0.331, 0.8285, 0.6509], ["O", 0.9874, 0.9978, 0.9618], ["O", 0.2966, 0.8923, 0.7235], ["O", 0.8324, 0.1619, 0.6337], ["Ga", 0.2503, 0.1293, 0.8754], ["O", 0.5875, 0.0926, 0.8187], ["O", 0.7647, 0.5798, 0.73], ["O", 0.0939, 0.9279, 0.6879], ["Ga", 0.8711, 0.7126, 0.7577], ["O", 0.524, 0.4027, 0.9185], ["O", 0.0749, 0.7653, 0.9116], ["O", 0.1776, 0.6817, 0.775], ["O", 0.2013, 0.873, 0.6327], ["O", 0.2967, 0.9836, 0.7758], ["O", 0.234, 0.6635, 0.8983], ["O", 0.6047, 0.5112, 0.6768], ["O", 0.7824, 0.6836, 0.7969], ["O", 0.2857, 0.3696, 0.7356], ["Ga", 0.1913, 0.8106, 0.8007], ["Ga", 0.5142, 0.3555, 0.8281], ["Ga", 0.574, 0.1308, 0.6574], ["O", 0.1739, 0.7166, 0.6761], ["O", 0.685, 0.3239, 0.962], ["Ga", 0.047, 0.8464, 0.8464], ["O", 0.3645, 0.8116, 0.81], ["O", 0.2238, 0.9461, 0.8652], ["Be", 0.2119, 0.2184, 0.7188], ["O", 0.0337, 0.1413, 0.7189], ["Ga", 0.9685, 0.9452, 0.7151], ["Ga", 0.2938, 0.8457, 0.8851], ["Ga", 0.6925, 0.6443, 0.7025], ["O", 0.3373, 0.683, 0.6308], ["O", 0.2739, 0.1216, 0.7324], ["Ga", 0.5268, 0.908, 0.831], ["Ga", 0.7714, 0.4273, 0.7142], ["Ga", 0.6538, 0.0506, 0.8867], ["O", 0.6701, 0.1163, 0.6862], ["O", 0.4504, 0.8039, 0.6775], ["O", 0.0059, 0.4762, 0.6354], ["O", 0.5101, 0.5507, 0.9621], ["Ga", 0.4684, 0.6637, 0.6528], ["Ga", 0.8097, 0.9624, 0.9395], ["Ga", 0.8948, 0.7144, 0.9044], ["Ga", 0.1952, 0.0146, 0.6543], ["O", 0.2993, 0.1815, 0.6336], ["O", 0.6859, 0.8205, 0.9642], ["Be", 0.2468, 0.9755, 0.743], ["O", 0.4188, 0.2939, 0.8633], ["O", 0.8967, 0.8003, 0.8687], ["Ga", 0.6877, 0.1663, 0.9494], ["Ga", 0.4688, 0.8665, 0.9401], ["O", 0.0622, 0.3876, 0.7528], ["Ga", 0.3499, 0.6843, 0.7776], ["O", 0.8183, 0.822, 0.6886], ["O", 0.3311, 0.7101, 0.9576], ["O", 0.8294, 0.3031, 0.7272], ["O", 0.0197, 0.5943, 0.7182], ["O", 0.493, 0.5035, 0.8175], ["Ga", 0.0297, 0.5374, 0.6746], ["Ga", 0.8287, 0.8229, 0.6493], ["Ga", 0.9903, 0.3033, 0.6471], ["O", 0.0214, 0.6783, 0.8293], ["Ga", 0.7234, 0.8057, 0.8706], ["O", 0.6317, 0.8149, 0.8344], ["O", 0.0124, 0.3505, 0.8844], ["O", 0.0368, 0.3725, 0.6843], ["Ga", 0.8495, 0.5645, 0.8106], ["O", 0.2045, 0.3143, 0.959], ["O", 0.9567, 0.1078, 0.9173], ["O", 0.2832, 0.2463, 0.6872], ["O", 0.548, 0.7476, 0.7792], ["O", 0.1164, 0.928, 0.8117], ["O", 0.6542, 0.7938, 0.6359], ["Ga", 0.6434, 0.8204, 0.7449], ["Be", 0.346, 0.495, 0.8238], ["Ga", 0.4149, 0.8269, 0.714], ["O", 0.4589, 0.4982, 0.6322], ["O", 0.0481, 0.8508, 0.7403], ["O", 0.6389, 0.3077, 0.6353], ["O", 0.6324, 0.935, 0.9199], ["O", 0.7732, 0.7733, 0.9189], ["O", 0.8181, 0.6557, 0.6337], ["Be", 0.6812, 0.6887, 0.9494], ["O", 0.3455, 0.1718, 0.9622], ["Ga", 0.2872, 0.0158, 0.9403], ["O", 0.5839, 0.2809, 0.7124], ["Ga", 0.6233, 0.6875, 0.8073], ["Ga", 0.371, 0.5352, 0.716], ["Ga", 0.12, 0.7882, 0.7066], ["Ga", 0.0379, 0.5422, 0.7539], ["Ga", 0.2059, 0.4932, 0.8848], ["O", 0.3743, 0.9422, 0.9182], ["O", 0.9024, 0.5635, 0.7737], ["O", 0.351, 0.5177, 0.6779], ["Ga", 0.9811, 0.2811, 0.7189], ["Ga", 0.3162, 0.3528, 0.6543], ["O", 0.8237, 0.8548, 0.7459], ["O", 0.3343, 0.66, 0.7364], ["O", 0.9946, 0.9675, 0.6353], ["O", 0.1466, 0.2005, 0.7888], ["Be", 0.6867, 0.2374, 0.8331], ["O", 0.1852, 0.8541, 0.9619], ["O", 0.5836, 0.9371, 0.7328], ["O", 0.7864, 0.0038, 0.8723], ["O", 0.7714, 0.6157, 0.9597], ["Ga", 0.4553, 0.465, 0.8818], ["O", 0.3145, 0.4958, 0.855]]}, "structure_after_r2scan": {"lattice_angstrom": [[9.567, 5.524, 0.0], [-9.567, 5.524, 0.0], [0.0, 0.0, 47.184]], "sites_fractional": [["Ga", 0.0004, 0.4979, 0.5962], ["Ga", 0.1676, 0.8369, 0.595], ["Ga", 0.9978, 0.9966, 0.5963], ["Ga", 0.1632, 0.3296, 0.5937], ["Ga", 0.3298, 0.664, 0.5927], ["Ga", 0.3281, 0.1665, 0.5951], ["Ga", 0.4934, 0.4974, 0.5937], ["Ga", 0.6611, 0.8272, 0.596], ["Ga", 0.4968, 0.996, 0.5934], ["Ga", 0.6608, 0.3254, 0.5951], ["Ga", 0.8309, 0.6629, 0.5938], ["Ga", 0.8287, 0.1618, 0.595], ["N", 0.1624, 0.6668, 0.5816], ["N", 0.3328, 0.0028, 0.5806], ["N", 0.1603, 0.1619, 0.5807], ["N", 0.327, 0.4966, 0.5797], ["N", 0.4998, 0.8307, 0.5804], ["N", 0.4972, 0.3313, 0.5815], ["N", 0.6633, 0.6628, 0.5809], ["N", 0.8293, 0.9938, 0.5823], ["N", 0.6638, 0.1634, 0.5809], ["N", 0.8306, 0.4941, 0.5825], ["N", 0.9983, 0.8304, 0.5814], ["N", 0.9968, 0.3311, 0.5812], ["Ga", 0.1655, 0.6668, 0.54], ["Ga", 0.3333, 0.0008, 0.5397], ["Ga", 0.1655, 0.1657, 0.5397], ["Ga", 0.3323, 0.4993, 0.5391], ["Ga", 0.501, 0.8334, 0.5394], ["Ga", 0.4995, 0.3328, 0.54], ["Ga", 0.6662, 0.6666, 0.5398], ["Ga", 0.833, 0.9989, 0.5405], ["Ga", 0.6666, 0.1665, 0.5397], ["Ga", 0.8332, 0.499, 0.5403], ["Ga", 0.0003, 0.8335, 0.54], ["Ga", 0.9997, 0.3333, 0.54], ["N", 0.0, 0.5, 0.526], ["N", 0.1667, 0.8333, 0.526], ["N", 0.0, 0.0, 0.526], ["N", 0.1667, 0.3333, 0.526], ["N", 0.3333, 0.6667, 0.526], ["N", 0.3333, 0.1667, 0.526], ["N", 0.5, 0.5, 0.526], ["N", 0.6667, 0.8333, 0.526], ["N", 0.5, 0.0, 0.526], ["N", 0.6667, 0.3333, 0.526], ["N", 0.8333, 0.6667, 0.526], ["N", 0.8333, 0.1667, 0.526], ["Ga", 0.0, 0.5, 0.4846], ["Ga", 0.1667, 0.8333, 0.4846], ["Ga", 0.0, 0.0, 0.4846], ["Ga", 0.1667, 0.3333, 0.4846], ["Ga", 0.3333, 0.6667, 0.4846], ["Ga", 0.3333, 0.1667, 0.4846], ["Ga", 0.5, 0.5, 0.4846], ["Ga", 0.6667, 0.8333, 0.4846], ["Ga", 0.5, 0.0, 0.4846], ["Ga", 0.6667, 0.3333, 0.4846], ["Ga", 0.8333, 0.6667, 0.4846], ["Ga", 0.8333, 0.1667, 0.4846], ["N", 0.1667, 0.6667, 0.471], ["N", 0.3333, 1.0, 0.471], ["N", 0.1667, 0.1667, 0.471], ["N", 0.3333, 0.5, 0.471], ["N", 0.5, 0.8333, 0.471], ["N", 0.5, 0.3333, 0.471], ["N", 0.6667, 0.6667, 0.471], ["N", 0.8333, 1.0, 0.471], ["N", 0.6667, 0.1667, 0.471], ["N", 0.8333, 0.5, 0.471], ["N", 0.0, 0.8333, 0.471], ["N", 1.0, 0.3333, 0.471], ["Ga", 0.1667, 0.6667, 0.4295], ["Ga", 0.3333, 1.0, 0.4295], ["Ga", 0.1667, 0.1667, 0.4295], ["Ga", 0.3333, 0.5, 0.4295], ["Ga", 0.5, 0.8333, 0.4295], ["Ga", 0.5, 0.3333, 0.4295], ["Ga", 0.6667, 0.6667, 0.4295], ["Ga", 0.8333, 1.0, 0.4295], ["Ga", 0.6667, 0.1667, 0.4295], ["Ga", 0.8333, 0.5, 0.4295], ["Ga", 0.0, 0.8333, 0.4295], ["Ga", 1.0, 0.3333, 0.4295], ["N", 0.0, 0.5, 0.4159], ["N", 0.1667, 0.8333, 0.4159], ["N", 0.0, 0.0, 0.4159], ["N", 0.1667, 0.3333, 0.4159], ["N", 0.3333, 0.6667, 0.4159], ["N", 0.3333, 0.1667, 0.4159], ["N", 0.5, 0.5, 0.4159], ["N", 0.6667, 0.8333, 0.4159], ["N", 0.5, 0.0, 0.4159], ["N", 0.6667, 0.3333, 0.4159], ["N", 0.8333, 0.6667, 0.4159], ["N", 0.8333, 0.1667, 0.4159], ["Ga", 0.0, 0.5, 0.3745], ["Ga", 0.1667, 0.8333, 0.3745], ["Ga", 0.0, 0.0, 0.3745], ["Ga", 0.1667, 0.3333, 0.3745], ["Ga", 0.3333, 0.6667, 0.3745], ["Ga", 0.3333, 0.1667, 0.3745], ["Ga", 0.5, 0.5, 0.3745], ["Ga", 0.6667, 0.8333, 0.3745], ["Ga", 0.5, 0.0, 0.3745], ["Ga", 0.6667, 0.3333, 0.3745], ["Ga", 0.8333, 0.6667, 0.3745], ["Ga", 0.8333, 0.1667, 0.3745], ["N", 0.1667, 0.6667, 0.3609], ["N", 0.3333, 1.0, 0.3609], ["N", 0.1667, 0.1667, 0.3609], ["N", 0.3333, 0.5, 0.3609], ["N", 0.5, 0.8333, 0.3609], ["N", 0.5, 0.3333, 0.3609], ["N", 0.6667, 0.6667, 0.3609], ["N", 0.8333, 1.0, 0.3609], ["N", 0.6667, 0.1667, 0.3609], ["N", 0.8333, 0.5, 0.3609], ["N", 0.0, 0.8333, 0.3609], ["N", 1.0, 0.3333, 0.3609], ["H", 0.3333, 1.0, 0.3393], ["H", 0.1667, 0.1667, 0.3393], ["H", 0.3333, 0.5, 0.3393], ["H", 0.5, 0.8333, 0.3393], ["H", 0.6667, 0.6667, 0.3393], ["H", 0.6667, 0.1667, 0.3393], ["H", 0.8333, 0.5, 0.3393], ["H", 0.0, 0.8333, 0.3393], ["H", 1.0, 0.3333, 0.3393], ["Ga", 0.0069, 0.5052, 0.997], ["Ga", 0.1706, 0.8373, 0.0013], ["Ga", 0.0011, 0.0002, 0.0013], ["Ga", 0.1744, 0.3351, 0.9988], ["Ga", 0.3361, 0.674, 0.9969], ["Ga", 0.3334, 0.1665, 0.0005], ["Ga", 0.5058, 0.5133, 0.0002], ["Ga", 0.6741, 0.8362, 0.002], ["Ga", 0.5039, 0.0044, 0.0031], ["Ga", 0.6701, 0.3378, 0.0013], ["Ga", 0.8307, 0.6616, 0.9982], ["Ga", 0.8387, 0.1668, 0.0021], ["N", 0.1713, 0.6698, 0.0131], ["N", 0.3368, 0.0034, 0.0149], ["N", 0.1684, 0.1686, 0.0142], ["N", 0.3345, 0.5067, 0.0123], ["N", 0.5034, 0.8345, 0.013], ["N", 0.5015, 0.3395, 0.0122], ["N", 0.673, 0.6696, 0.0149], ["N", 0.8373, 0.0022, 0.0155], ["N", 0.6721, 0.1723, 0.0145], ["N", 0.8393, 0.502, 0.0129], ["N", 0.9981, 0.8299, 0.0126], ["N", 0.0072, 0.3377, 0.0118], ["Ga", 0.1675, 0.6665, 0.0544], ["Ga", 0.3332, 0.0004, 0.0558], ["Ga", 0.1667, 0.1673, 0.0552], ["Ga", 0.333, 0.5012, 0.0543], ["Ga", 0.4996, 0.8321, 0.0549], ["Ga", 0.4999, 0.3343, 0.0546], ["Ga", 0.668, 0.6668, 0.0555], ["Ga", 0.8339, 0.0002, 0.056], ["Ga", 0.6677, 0.1678, 0.0557], ["Ga", 0.8352, 0.5012, 0.0545], ["Ga", 0.9988, 0.8321, 0.0546], ["Ga", 0.0019, 0.335, 0.0542], ["N", 0.0, 0.5, 0.0686], ["N", 0.1667, 0.8333, 0.0686], ["N", 0.0, 0.0, 0.0686], ["N", 0.1667, 0.3333, 0.0686], ["N", 0.3333, 0.6667, 0.0686], ["N", 0.3333, 0.1667, 0.0686], ["N", 0.5, 0.5, 0.0686], ["N", 0.6667, 0.8333, 0.0686], ["N", 0.5, 0.0, 0.0686], ["N", 0.6667, 0.3333, 0.0686], ["N", 0.8333, 0.6667, 0.0686], ["N", 0.8333, 0.1667, 0.0686], ["Ga", 0.0, 0.5, 0.1101], ["Ga", 0.1667, 0.8333, 0.1101], ["Ga", 0.0, 0.0, 0.1101], ["Ga", 0.1667, 0.3333, 0.1101], ["Ga", 0.3333, 0.6667, 0.1101], ["Ga", 0.3333, 0.1667, 0.1101], ["Ga", 0.5, 0.5, 0.1101], ["Ga", 0.6667, 0.8333, 0.1101], ["Ga", 0.5, 0.0, 0.1101], ["Ga", 0.6667, 0.3333, 0.1101], ["Ga", 0.8333, 0.6667, 0.1101], ["Ga", 0.8333, 0.1667, 0.1101], ["N", 0.1667, 0.6667, 0.1237], ["N", 0.3333, 1.0, 0.1237], ["N", 0.1667, 0.1667, 0.1237], ["N", 0.3333, 0.5, 0.1237], ["N", 0.5, 0.8333, 0.1237], ["N", 0.5, 0.3333, 0.1237], ["N", 0.6667, 0.6667, 0.1237], ["N", 0.8333, 1.0, 0.1237], ["N", 0.6667, 0.1667, 0.1237], ["N", 0.8333, 0.5, 0.1237], ["N", 0.0, 0.8333, 0.1237], ["N", 1.0, 0.3333, 0.1237], ["Ga", 0.1667, 0.6667, 0.1651], ["Ga", 0.3333, 1.0, 0.1651], ["Ga", 0.1667, 0.1667, 0.1651], ["Ga", 0.3333, 0.5, 0.1651], ["Ga", 0.5, 0.8333, 0.1651], ["Ga", 0.5, 0.3333, 0.1651], ["Ga", 0.6667, 0.6667, 0.1651], ["Ga", 0.8333, 1.0, 0.1651], ["Ga", 0.6667, 0.1667, 0.1651], ["Ga", 0.8333, 0.5, 0.1651], ["Ga", 0.0, 0.8333, 0.1651], ["Ga", 1.0, 0.3333, 0.1651], ["N", 0.0, 0.5, 0.1787], ["N", 0.1667, 0.8333, 0.1787], ["N", 0.0, 0.0, 0.1787], ["N", 0.1667, 0.3333, 0.1787], ["N", 0.3333, 0.6667, 0.1787], ["N", 0.3333, 0.1667, 0.1787], ["N", 0.5, 0.5, 0.1787], ["N", 0.6667, 0.8333, 0.1787], ["N", 0.5, 0.0, 0.1787], ["N", 0.6667, 0.3333, 0.1787], ["N", 0.8333, 0.6667, 0.1787], ["N", 0.8333, 0.1667, 0.1787], ["Ga", 0.0, 0.5, 0.2202], ["Ga", 0.1667, 0.8333, 0.2202], ["Ga", 0.0, 0.0, 0.2202], ["Ga", 0.1667, 0.3333, 0.2202], ["Ga", 0.3333, 0.6667, 0.2202], ["Ga", 0.3333, 0.1667, 0.2202], ["Ga", 0.5, 0.5, 0.2202], ["Ga", 0.6667, 0.8333, 0.2202], ["Ga", 0.5, 0.0, 0.2202], ["Ga", 0.6667, 0.3333, 0.2202], ["Ga", 0.8333, 0.6667, 0.2202], ["Ga", 0.8333, 0.1667, 0.2202], ["N", 0.1667, 0.6667, 0.2337], ["N", 0.3333, 1.0, 0.2337], ["N", 0.1667, 0.1667, 0.2337], ["N", 0.3333, 0.5, 0.2337], ["N", 0.5, 0.8333, 0.2337], ["N", 0.5, 0.3333, 0.2337], ["N", 0.6667, 0.6667, 0.2337], ["N", 0.8333, 1.0, 0.2337], ["N", 0.6667, 0.1667, 0.2337], ["N", 0.8333, 0.5, 0.2337], ["N", 0.0, 0.8333, 0.2337], ["N", 1.0, 0.3333, 0.2337], ["H", 0.3333, 1.0, 0.2554], ["H", 0.1667, 0.1667, 0.2554], ["H", 0.3333, 0.5, 0.2554], ["H", 0.5, 0.8333, 0.2554], ["H", 0.6667, 0.6667, 0.2554], ["H", 0.6667, 0.1667, 0.2554], ["H", 0.8333, 0.5, 0.2554], ["H", 0.0, 0.8333, 0.2554], ["H", 1.0, 0.3333, 0.2554], ["Ga", 0.717, 0.4845, 0.6533], ["O", 0.1523, 0.3194, 0.6334], ["O", 0.4951, 0.9361, 0.8668], ["O", 0.4956, 0.9848, 0.6321], ["O", 0.1088, 0.1393, 0.8602], ["O", 0.8181, 0.1386, 0.9632], ["O", 0.3151, 0.4524, 0.9061], ["O", 0.519, 0.0224, 0.9638], ["Ga", 0.2016, 0.357, 0.7694], ["O", 0.818, 0.5027, 0.9046], ["Ga", 0.1411, 0.6839, 0.9401], ["Ga", 0.6418, 0.1385, 0.721], ["O", 0.5634, 0.6606, 0.7228], ["Ga", 0.8451, 0.3585, 0.8897], ["O", 0.2856, 0.5064, 0.7948], ["Ga", 0.1341, 0.1508, 0.9415], ["Ga", 0.3872, 0.4387, 0.9402], ["O", 0.5198, 0.1296, 0.7494], ["O", 0.3959, 0.0737, 0.6733], ["O", 0.4204, 0.1997, 0.8065], ["O", 0.8521, 0.4982, 0.678], ["O", 0.2209, 0.0958, 0.913], ["Ga", 0.498, 0.1053, 0.7867], ["Ga", 0.4189, 0.2064, 0.7], ["O", 0.7035, 0.387, 0.8244], ["Ga", 0.9806, 0.1553, 0.8807], ["O", 0.7151, 0.2082, 0.9118], ["Ga", 0.2312, 0.0958, 0.7925], ["O", 0.0229, 0.5256, 0.9585], ["O", 0.6182, 0.6155, 0.87], ["Ga", 0.6903, 0.459, 0.9355], ["O", 0.7494, 0.2286, 0.8609], ["Ga", 0.3356, 0.8264, 0.6516], ["O", 0.9929, 0.0088, 0.9626], ["O", 0.3098, 0.8963, 0.7235], ["O", 0.8279, 0.1664, 0.6335], ["Ga", 0.2542, 0.1283, 0.8746], ["O", 0.6131, 0.0989, 0.8146], ["O", 0.7612, 0.5742, 0.7311], ["O", 0.1025, 0.9314, 0.6884], ["Ga", 0.8688, 0.7087, 0.7581], ["O", 0.5206, 0.4143, 0.9195], ["O", 0.0764, 0.7644, 0.9134], ["O", 0.1792, 0.6736, 0.7769], ["O", 0.205, 0.8709, 0.6336], ["O", 0.2999, 0.9831, 0.7761], ["O", 0.2373, 0.6684, 0.894], ["O", 0.6094, 0.5273, 0.675], ["O", 0.7857, 0.6818, 0.7979], ["O", 0.2871, 0.3709, 0.735], ["Ga", 0.1987, 0.8152, 0.7993], ["Ga", 0.5178, 0.3544, 0.8287], ["Ga", 0.58, 0.1341, 0.6567], ["O", 0.18, 0.7181, 0.6783], ["O", 0.6771, 0.326, 0.9615], ["Ga", 0.0513, 0.8424, 0.8462], ["O", 0.3766, 0.822, 0.8091], ["O", 0.2297, 0.946, 0.8644], ["Be", 0.2177, 0.2188, 0.7182], ["O", 0.0397, 0.1397, 0.7193], ["Ga", 0.9747, 0.9422, 0.7155], ["Ga", 0.3091, 0.8514, 0.8828], ["Ga", 0.6971, 0.6449, 0.7032], ["O", 0.3422, 0.6829, 0.6311], ["O", 0.2954, 0.1351, 0.7312], ["Ga", 0.5408, 0.912, 0.8297], ["Ga", 0.7948, 0.438, 0.7147], ["Ga", 0.6626, 0.0535, 0.8867], ["O", 0.669, 0.1038, 0.6851], ["O", 0.4562, 0.8022, 0.6779], ["O", 0.0116, 0.4781, 0.6355], ["O", 0.5181, 0.5731, 0.9626], ["Ga", 0.4747, 0.6616, 0.6528], ["Ga", 0.8255, 0.9904, 0.9417], ["Ga", 0.8984, 0.7114, 0.9046], ["Ga", 0.2053, 0.0163, 0.6552], ["O", 0.2996, 0.1809, 0.6335], ["O", 0.7047, 0.835, 0.9637], ["Be", 0.335, 0.0255, 0.742], ["O", 0.4232, 0.2952, 0.8638], ["O", 0.9046, 0.8006, 0.8692], ["Ga", 0.6833, 0.1705, 0.9491], ["Ga", 0.4719, 0.8687, 0.94], ["O", 0.0606, 0.3814, 0.7536], ["Ga", 0.3549, 0.6828, 0.7779], ["O", 0.8247, 0.822, 0.6893], ["O", 0.3333, 0.7077, 0.9564], ["O", 0.8218, 0.2898, 0.7297], ["O", 0.0149, 0.5825, 0.7198], ["O", 0.4964, 0.4996, 0.8165], ["Ga", 0.0365, 0.5413, 0.6739], ["Ga", 0.8316, 0.8213, 0.6497], ["Ga", 0.9885, 0.302, 0.6473], ["O", 0.0227, 0.6744, 0.8302], ["Ga", 0.7322, 0.8051, 0.8735], ["O", 0.6418, 0.8196, 0.8354], ["O", 0.0144, 0.3535, 0.8835], ["O", 0.0286, 0.3675, 0.6849], ["Ga", 0.8533, 0.5644, 0.8113], ["O", 0.2158, 0.3283, 0.9593], ["O", 0.9773, 0.1221, 0.9188], ["O", 0.2867, 0.251, 0.6867], ["O", 0.5523, 0.746, 0.7805], ["O", 0.1182, 0.9256, 0.8116], ["O", 0.6576, 0.7934, 0.6359], ["Ga", 0.6475, 0.8183, 0.746], ["Be", 0.3492, 0.4888, 0.8225], ["Ga", 0.4258, 0.8282, 0.7144], ["O", 0.4572, 0.4958, 0.6316], ["O", 0.0375, 0.8359, 0.7394], ["O", 0.6439, 0.3112, 0.6354], ["O", 0.6383, 0.9415, 0.9205], ["O", 0.7706, 0.7663, 0.9167], ["O", 0.8212, 0.6556, 0.6335], ["Be", 0.6949, 0.7035, 0.9483], ["O", 0.3047, 0.1433, 0.9623], ["Ga", 0.2755, 0.9994, 0.9386], ["O", 0.6075, 0.2979, 0.7056], ["Ga", 0.6285, 0.6875, 0.8091], ["Ga", 0.3743, 0.5366, 0.7156], ["Ga", 0.1292, 0.7949, 0.7089], ["Ga", 0.0396, 0.538, 0.7555], ["Ga", 0.2064, 0.4975, 0.8821], ["O", 0.3772, 0.9397, 0.9172], ["O", 0.9016, 0.5569, 0.7746], ["O", 0.3503, 0.5178, 0.6777], ["Ga", 0.9811, 0.2761, 0.7196], ["Ga", 0.3142, 0.3525, 0.6535], ["O", 0.8261, 0.8543, 0.7473], ["O", 0.3392, 0.6613, 0.737], ["O", 0.995, 0.9668, 0.6354], ["O", 0.1557, 0.2012, 0.7889], ["Be", 0.6974, 0.2401, 0.8322], ["O", 0.1878, 0.8462, 0.9625], ["O", 0.5941, 0.9408, 0.7342], ["O", 0.7966, 0.0055, 0.8743], ["O", 0.7757, 0.6219, 0.9591], ["Ga", 0.4564, 0.4679, 0.8811], ["O", 0.3159, 0.4904, 0.8536]]}, "definitions": "The barrier for holes is the channel's valence edge less the insulator's, and that for electrons is the insulator's conduction edge less the channel's. By our own rule, the glass's valence edge passes over one filled level for every 20 anions, which in oxides usually puts it 0.2 to 0.7 eV under the highest, and with nitrogen can put it further. Its conduction edge passes over up to as many empty levels that are spread over fewer than ten atoms.", "run_times": ["r²SCAN and HSE06 on the channel's crystal (4 atoms): 11 s on 16 vCPUs (Intel Xeon).", "melt, quench and vibrations of the glass with PET-MAD, 6 runs (125 atoms): 1,600 to 3,230 s each on 4 vCPUs (AMD EPYC, Intel Xeon).", "r²SCAN relaxation of the glass in the DFT code, 6 runs (125 atoms): 247 to 411 s each on 16 vCPUs (AMD EPYC, Intel Xeon).", "levels of the glass in the DFT code, once with HSE06 and twice with dielectric-dependent PBE0, 6 runs (125 atoms): 577 to 704 s each on 16 vCPUs (AMD EPYC, Intel Xeon).", "melt and quench of the insulator on the channel with PET-MAD, 10 runs (307 atoms): 766 to 1,980 s each on 16 vCPUs (AMD EPYC, Intel Xeon).", "r²SCAN relaxation of the stack in the DFT code, 10 runs (397 atoms): 268 to 1,470 s each on 16 vCPUs (AMD EPYC, Intel Xeon)."]}